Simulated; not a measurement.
{"formula": "TiBr3", "space_group": "P6_3/mcm", "property": "phonon spectrum", "method": {"name": "harmonic phonons by finite displacements in r²SCAN+U+rVV10", "program": "The DFT code for the forces and phonopy 4.13 for the interpolation, with our own scripts for the force constants and sums", "known_error": "In our tests of r²SCAN on magnetic insulators, mostly with a U, the highest optical frequency at Γ, without any longitudinal shift, was typically 1% from the measured one and at worst 35% (17 crystals), and the entropy, which lacks the spins' part, up to 22% too low (4)."}, "notes": ["The force constants are from frozen waves at 6 distinct wavevectors, on a superlattice that is at least 12 Å across.", "Its magnetic state has less symmetry than its space group, as has any distortion that comes with it, which can split modes, and where it makes two kinds of one named point, the softer is listed.", "The LO–TO splitting is from Born charges and ε∞ found by perturbation theory with PBEsol+U, on the crystal as relaxed in PBEsol+U, with a U of 4 eV on Ti, so the longitudinal modes and the highest frequency are less sure than the rest.", "The optical frequencies at Γ are without the shift of the longitudinal modes.", "The sums over the modes are given whether or not the crystal survives to each temperature, and leave out anharmonicity, thermal expansion and the spins' part.", "An instability between the calculated wavevectors could be missed, as could a weak one to a uniform strain.", "The Debye temperature is that of a Debye spectrum with the same mean frequency, and can lie far from the usual one, which rests on the sound waves.", "The dispersion's lines are in the reciprocal axes of the conventional cell, and run from Γ up to the wave that doubles the primitive cell. A point with * is interpolated, which is least sure for the lowest branches, and can make a real mode imaginary. At ζ = 0 the longitudinal modes have their shift for that direction. The moments make some equivalent directions unlike. Each line is only one of those, and its indices don't say which.", "The remaining notes are on the crystal's structure and ground state.", "In our tests on five chlorides and bromides, the gap in r²SCAN with a U was up to 1.5 eV too narrow.", "r²SCAN+U+rVV10 can choose the wrong magnetic order, or give one to a crystal that really has none.", "A U can give moments to a compound with one d electron that really has none, as it does the metal SrVO₃, and VO₂, whose ions really pair."], "caution": "Some of these results are doubtful; see the notes after them.", "structure": {"cell": {"a": 6.584, "c": 6.174}, "sites": [["Ti", "2b", 0, 0, 0], ["Br", "6g", 0.315, 0, 0.25]], "relaxed_in": "r²SCAN+U+rVV10 (U = 1.4 eV on Ti)", "starting_structure": "a calculated one from the Materials Cloud three-dimensional crystals database, as copied in the data set Massive Atomic Diversity"}, "values": {"has_imaginary_modes": false, "highest_frequency_cm-1": 315, "optical_frequencies_at_gamma_cm-1": [49, 73, 86, 86, 94, 94, 98, 98, 100, 101, 135, 160, 168, 168, 194, 194, 197, 200, 289, 289, 291], "highest_longitudinal_frequency_at_gamma_cm-1": 312, "frequencies_at_zone_boundary_cm-1": {"M": [21, 32, 32, 46, 62, 89, 92, 92, 94, 95, 100, 102, 104, 134, 158, 166, 167, 194, 195, 195, 200, 278, 297, 315], "A": [41, 41, 41, 41, 63, 63, 96, 96, 106, 106, 106, 106, 123, 123, 123, 123, 180, 180, 243, 243, 243, 243, 290, 290], "L": [49, 49, 49, 49, 54, 54, 93, 93, 101, 101, 107, 107, 125, 125, 127, 127, 180, 180, 244, 244, 247, 247, 264, 264]}, "dispersion_cm-1": {"(ζ, 0, 0)": {"ζ = 0": [0, 0, 0, 49, 73, 86, 86, 94, 94, 98, 99, 101, 101, 135, 160, 168, 168, 194, 194, 197, 200, 289, 291, 312], "ζ = 1/8*": [8, 11, 18, 47, 71, 87, 88, 93, 94, 98, 98, 101, 101, 135, 160, 168, 168, 194, 194, 197, 200, 289, 290, 312], "ζ = 1/4*": [14, 21, 33, 42, 66, 89, 90, 92, 93, 97, 99, 101, 103, 135, 159, 167, 168, 194, 195, 196, 200, 285, 293, 314], "ζ = 3/8*": [19, 28, 36, 43, 63, 90, 91, 92, 93, 96, 100, 102, 104, 134, 158, 166, 167, 194, 195, 196, 200, 280, 296, 315], "ζ = 1/2": [21, 32, 32, 46, 62, 89, 92, 92, 94, 95, 100, 102, 104, 134, 158, 166, 167, 194, 195, 195, 200, 278, 297, 315]}, "(ζ, ζ, 0)": {"ζ = 0": [0, 0, 0, 49, 73, 86, 86, 94, 94, 98, 99, 101, 101, 135, 160, 168, 168, 194, 194, 197, 200, 289, 291, 312], "ζ = 1/6*": [16, 24, 36, 41, 65, 90, 91, 91, 92, 96, 99, 102, 103, 135, 159, 167, 167, 194, 195, 196, 200, 283, 295, 313], "ζ = 1/4*": [21, 30, 38, 44, 61, 90, 91, 92, 92, 96, 100, 103, 104, 134, 158, 167, 167, 195, 195, 195, 200, 279, 301, 312], "ζ = 1/3*": [22, 29, 42, 43, 60, 90, 90, 92, 93, 98, 98, 104, 104, 134, 158, 166, 166, 195, 195, 195, 200, 277, 307, 307], "ζ = 1/2": [21, 32, 32, 46, 62, 89, 92, 92, 94, 95, 100, 102, 104, 134, 158, 166, 167, 194, 195, 195, 200, 278, 297, 315]}, "(0, 0, ζ)": {"ζ = 0": [0, 0, 0, 49, 73, 86, 86, 94, 94, 98, 98, 101, 101, 135, 160, 168, 168, 194, 194, 197, 288, 289, 289, 291], "ζ = 1/8*": [3, 3, 27, 51, 72, 81, 81, 95, 95, 100, 100, 104, 104, 133, 161, 161, 162, 196, 200, 200, 285, 285, 288, 291], "ζ = 1/4*": [12, 12, 53, 54, 70, 70, 70, 97, 97, 106, 106, 108, 108, 125, 148, 148, 166, 193, 212, 212, 274, 274, 289, 291], "ζ = 3/8*": [26, 26, 56, 56, 58, 67, 76, 101, 101, 109, 109, 113, 114, 114, 134, 134, 173, 187, 227, 227, 259, 259, 290, 291], "ζ = 1/2": [41, 41, 41, 41, 63, 63, 96, 96, 106, 106, 106, 106, 123, 123, 123, 123, 180, 180, 243, 243, 243, 243, 290, 290]}}, "density_of_states": {"bin_width_cm-1": 20, "percent_of_modes": [1, 7, 10, 7, 13, 17, 6, 4, 6, 6, 4, 3, 3, 5, 5, 2]}, "mean_frequency_cm-1": 137, "mean_frequency_by_element_cm-1": {"Ti": 208, "Br": 113}, "debye_temperature_of_the_mean_frequency_K": 262, "widest_gap_cm-1": 0, "zero_point_energy_meV_per_atom": 25.4, "vibrational_free_energy_meV_per_atom": {"50 K": 24, "100 K": 18, "200 K": -8, "298 K": -45, "600 K": -202, "1000 K": -470}, "vibrational_entropy_J_per_K_mol_atoms": {"50 K": 7.2, "100 K": 17.2, "200 K": 31.4, "298 K": 40.7, "600 K": 57.7, "1000 K": 70.4}, "isochoric_heat_capacity_J_per_K_mol_atoms": {"50 K": 10.6, "100 K": 17.9, "200 K": 22.6, "298 K": 23.8, "600 K": 24.7, "1000 K": 24.8}, "isochoric_specific_heat_at_298_K_J_per_g_K": 0.331, "mean_on_site_force_constant_N_per_m": {"Ti": 140, "Br": 78}, "rms_displacement_along_one_axis_at_298_K_Å": {"Ti": 0.139, "Br": 0.158}, "rms_displacement_along_one_axis_at_0_K_Å": {"Ti": 0.05, "Br": 0.052}, "rms_displacement_by_axis_at_298_K_Å": {"Ti": {"c": 0.117, "perpendicular to c": 0.149}, "Br": {"c": 0.139, "perpendicular to c": 0.167}}}, "measured": ["Measured on TiBr3 (R-3): heat capacity 101.7 J/(mol K) (298.15 K).", "Measured on TiBr3 (R-3): heat capacity 101.7 J/(mol K) (298.15 K, evaluated compilation).", "Measured on TiBr3 (phase not stated): standard entropy 176.6 J/(mol K), or 44.15 J/(K·mol of atoms) (298 K).", "Measured on TiBr3 (R-3): standard entropy 176.6 J/(mol K) (298.15 K).", "Measured on TiBr3 (phase not stated): standard entropy 176.4 J/(mol K) (298.15 K)."], "ground_state": {"method": "r²SCAN+U+rVV10", "program": "dft", "energy_above_hull_meV_per_atom": 20, "magnetic_order": "antiferromagnetic"}, "notes_on_the_results": {"notes": ["The zone's boundary is listed only where a wave doubles the cell. The softest mode there has 83% of its kinetic energy on Br and 17% on Ti, and moves the atoms mostly along c.", "The spectrum has no gap wider than 6 cm⁻¹.", "The displacements are rough, since they rest on long waves that slide layers, chains or molecules past one another.", "The forces are those of its calculated antiferromagnetic order at 0 K.", "The remaining notes are on the crystal's structure and ground state.", "The crystal lies 20 meV per atom above another structure of this formula, a measured one (COD 1535702) in space group P-1."]}, "run_times": {"this_property": ["r²SCAN+U+rVV10 single point, 39 runs (spin-polarised): from 13 s (16 atoms, 64 k-points) to 79 s (32 atoms, 32 k-points) on 16 vCPUs, summing to 32 min.", "PBEsol+U single point, 4 runs (16 atoms, spin-polarised): from 5 s (12 k-points, light settings) to 7 s (24 k-points) on 4 vCPUs (AMD EPYC), summing to 24 s.", "PBEsol+U search for the lowest filling of the orbitals, 2 runs (16 atoms, 8 k-points, spin-polarised, light settings): 4 to 36 s each on 4 vCPUs (AMD EPYC).", "PBEsol+U relaxation, 2 runs (16 atoms, spin-polarised): 12 s (72 k-points, 2 steps) and 16 s (24 k-points, 7 steps) on 16 vCPUs (AMD EPYC).", "PBEsol+U single point with band energies, 3 runs (16 atoms, 72 k-points, spin-polarised): from 8 s (bands at 8 k-points) to 23 s (bands at 58 k-points) on 16 vCPUs (AMD EPYC), summing to 48 s.", "PBEsol+U DFPT permittivity and Born charges with their ground state (16 atoms, 36 k-points, further k-points of its own for the field's response, spin-polarised): 62 s on 16 vCPUs (AMD EPYC).", "phonopy, phonon spectrum and thermal properties from given force constants (8 atoms): 2 s on 4 vCPUs (AMD EPYC).", "phonopy, phonon density of states from given force constants (8 atoms): 2 s on 4 vCPUs (AMD EPYC).", "phonopy, phonon dispersion from given force constants (8 atoms): 1 s on 4 vCPUs (AMD EPYC).", "Together these used 9.1 vCPU-hours."]}}